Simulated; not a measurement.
{"material": "amorphous Lu₀.₉Ga₀.₁O₁.₅ on GaN", "family": "amorphous insulators on GaN and silicon carbide", "design": {"channel": "GaN", "host": "Lu", "guest": "Ga", "share": 0.1, "nitrogen": 0}, "what": "one periodic stack of partly crystallised Lu₀.₉Ga₀.₁O₁.₅ and GaN(0001), with two interfaces", "formula": "Ga124Lu38H18N120O72", "method": "Quenched from the melt with the learned potential PET-MAD, and partly relaxed in r²SCAN with the channel's inner planes held. The barriers use this stack's line-up, HSE06 edges for the channel, and dielectric-dependent PBE0 edges for the vibrating glass. The channel is two mirrored halves, whose backs are capped with hydrogen and face each other across a gap.", "check_against_measurements": {"summary": "Barriers for holes were compared with 18 photoemission values from three groups, mostly of simple oxides on GaN. A change of insulator within one group's values was 0.63 eV off, against 1.03 eV for predicting no change, but among the metal oxides alone it was hardly better than predicting no change. Barriers for electrons failed the same check (1.6 eV off, no better than no change), and oxynitrides, the interface's own dipole and the other properties are unchecked.", "properties": {"barrier for holes": {"bar": "missed, with an error in a change of 0.63 eV, where 0.5 was allowed and predicting no change gives 1.03", "least_change_taken_as_resolved": "0.65 eV"}}, "failed": {"barrier for electrons": "an error in a change of 1.63 eV, against a bar of 0.50 and 1.60 for predicting no change"}}, "known_limit": "Against 12 measured cases on GaN and SiC, ten of this method's conduction edges were within about 0.8 eV, as often high as low. MgO's was about 3 eV too low, and that of an oxide of Al and Ti 1.5 eV too high. So a change in the barrier for electrons between insulators was no better than predicting none.", "caveats": ["By our own rule, a cell is partly crystallised if its cations' strongest Bragg peak is over half a perfect crystal's. Glassy ones have 0.15 to 0.4 of it, and some lie between.", "The hybrid's gaps of these glasses can miss those of real films by about 2 eV either way. Silica's is 9.9 eV against a measured 8.9 (Afanas'ev and Stesmans, 2000), and MgO's barriers on GaN are 2.3 eV for holes and 0.1 for electrons, against a measured 1.2 and 2.8 (Supardan and colleagues, 2019)."], "quench_ps": 13.8, "partly_crystallised": true, "strongest_bragg_peak_of_the_cations": 0.507, "barriers_ev": {"electrons": 1.336, "holes": 0.965}, "r2scan_gap_at_one_k_point_ev": 2.383, "largest_force_left_ev_angstrom": 0.032, "structure_from_learned_potential": {"lattice_angstrom": [[9.567, 5.524, 0.0], [-9.567, 5.524, 0.0], [0.0, 0.0, 44.723]], "sites_fractional": [["Ga", 0.0017, 0.5024, 0.6274], ["Ga", 0.1669, 0.8353, 0.6263], ["Ga", 0.001, 0.0014, 0.6281], ["Ga", 0.1681, 0.335, 0.6262], ["Ga", 0.3337, 0.6687, 0.6251], ["Ga", 0.3336, 0.1706, 0.6265], ["Ga", 0.4999, 0.4986, 0.6262], ["Ga", 0.6681, 0.8354, 0.6274], ["Ga", 0.5014, 0.002, 0.6262], ["Ga", 0.6689, 0.3357, 0.628], ["Ga", 0.8346, 0.6683, 0.6276], ["Ga", 0.8369, 0.1692, 0.6276], ["N", 0.1664, 0.6679, 0.6123], ["N", 0.3346, 0.0032, 0.6131], ["N", 0.1659, 0.1665, 0.6126], ["N", 0.3351, 0.5012, 0.6125], ["N", 0.5031, 0.8367, 0.6125], ["N", 0.5032, 0.3349, 0.6126], ["N", 0.667, 0.6674, 0.6138], ["N", 0.834, 0.0015, 0.6134], ["N", 0.6697, 0.1696, 0.6137], ["N", 0.8335, 0.5019, 0.6133], ["N", 0.9993, 0.8346, 0.6132], ["N", 0.0012, 0.3354, 0.6131], ["Ga", 0.1662, 0.6665, 0.5689], ["Ga", 0.3335, 0.0005, 0.5691], ["Ga", 0.1663, 0.1662, 0.5691], ["Ga", 0.3336, 0.4999, 0.5688], ["Ga", 0.5009, 0.834, 0.5689], ["Ga", 0.5008, 0.3335, 0.569], ["Ga", 0.667, 0.6669, 0.5694], ["Ga", 0.8336, 0.0003, 0.5695], ["Ga", 0.6674, 0.1674, 0.5695], ["Ga", 0.8332, 0.5002, 0.5695], ["Ga", 0.9997, 0.8336, 0.5693], ["Ga", 0.0, 0.3337, 0.5693], ["N", 0.0, 0.5, 0.555], ["N", 0.1667, 0.8333, 0.555], ["N", 0.0, 0.0, 0.555], ["N", 0.1667, 0.3333, 0.555], ["N", 0.3333, 0.6667, 0.555], ["N", 0.3333, 0.1667, 0.555], ["N", 0.5, 0.5, 0.555], ["N", 0.6667, 0.8333, 0.555], ["N", 0.5, 0.0, 0.555], ["N", 0.6667, 0.3333, 0.555], ["N", 0.8333, 0.6667, 0.555], ["N", 0.8333, 0.1667, 0.555], ["Ga", 0.0, 0.5, 0.5112], ["Ga", 0.1667, 0.8333, 0.5112], ["Ga", 0.0, 0.0, 0.5112], ["Ga", 0.1667, 0.3333, 0.5112], ["Ga", 0.3333, 0.6667, 0.5112], ["Ga", 0.3333, 0.1667, 0.5112], ["Ga", 0.5, 0.5, 0.5112], ["Ga", 0.6667, 0.8333, 0.5112], ["Ga", 0.5, 0.0, 0.5112], ["Ga", 0.6667, 0.3333, 0.5112], ["Ga", 0.8333, 0.6667, 0.5112], ["Ga", 0.8333, 0.1667, 0.5112], ["N", 0.1667, 0.6667, 0.4969], ["N", 0.3333, 1.0, 0.4969], ["N", 0.1667, 0.1667, 0.4969], ["N", 0.3333, 0.5, 0.4969], ["N", 0.5, 0.8333, 0.4969], ["N", 0.5, 0.3333, 0.4969], ["N", 0.6667, 0.6667, 0.4969], ["N", 0.8333, 1.0, 0.4969], ["N", 0.6667, 0.1667, 0.4969], ["N", 0.8333, 0.5, 0.4969], ["N", 0.0, 0.8333, 0.4969], ["N", 1.0, 0.3333, 0.4969], ["Ga", 0.1667, 0.6667, 0.4531], ["Ga", 0.3333, 1.0, 0.4531], ["Ga", 0.1667, 0.1667, 0.4531], ["Ga", 0.3333, 0.5, 0.4531], ["Ga", 0.5, 0.8333, 0.4531], ["Ga", 0.5, 0.3333, 0.4531], ["Ga", 0.6667, 0.6667, 0.4531], ["Ga", 0.8333, 1.0, 0.4531], ["Ga", 0.6667, 0.1667, 0.4531], ["Ga", 0.8333, 0.5, 0.4531], ["Ga", 0.0, 0.8333, 0.4531], ["Ga", 1.0, 0.3333, 0.4531], ["N", 0.0, 0.5, 0.4388], ["N", 0.1667, 0.8333, 0.4388], ["N", 0.0, 0.0, 0.4388], ["N", 0.1667, 0.3333, 0.4388], ["N", 0.3333, 0.6667, 0.4388], ["N", 0.3333, 0.1667, 0.4388], ["N", 0.5, 0.5, 0.4388], ["N", 0.6667, 0.8333, 0.4388], ["N", 0.5, 0.0, 0.4388], ["N", 0.6667, 0.3333, 0.4388], ["N", 0.8333, 0.6667, 0.4388], ["N", 0.8333, 0.1667, 0.4388], ["Ga", 0.0, 0.5, 0.3951], ["Ga", 0.1667, 0.8333, 0.3951], ["Ga", 0.0, 0.0, 0.3951], ["Ga", 0.1667, 0.3333, 0.3951], ["Ga", 0.3333, 0.6667, 0.3951], ["Ga", 0.3333, 0.1667, 0.3951], ["Ga", 0.5, 0.5, 0.3951], ["Ga", 0.6667, 0.8333, 0.3951], ["Ga", 0.5, 0.0, 0.3951], ["Ga", 0.6667, 0.3333, 0.3951], ["Ga", 0.8333, 0.6667, 0.3951], ["Ga", 0.8333, 0.1667, 0.3951], ["N", 0.1667, 0.6667, 0.3808], ["N", 0.3333, 1.0, 0.3808], ["N", 0.1667, 0.1667, 0.3808], ["N", 0.3333, 0.5, 0.3808], ["N", 0.5, 0.8333, 0.3808], ["N", 0.5, 0.3333, 0.3808], ["N", 0.6667, 0.6667, 0.3808], ["N", 0.8333, 1.0, 0.3808], ["N", 0.6667, 0.1667, 0.3808], ["N", 0.8333, 0.5, 0.3808], ["N", 0.0, 0.8333, 0.3808], ["N", 1.0, 0.3333, 0.3808], ["H", 0.3333, 1.0, 0.358], ["H", 0.1667, 0.1667, 0.358], ["H", 0.3333, 0.5, 0.358], ["H", 0.5, 0.8333, 0.358], ["H", 0.6667, 0.6667, 0.358], ["H", 0.6667, 0.1667, 0.358], ["H", 0.8333, 0.5, 0.358], ["H", 0.0, 0.8333, 0.358], ["H", 1.0, 0.3333, 0.358], ["Ga", 0.9971, 0.4999, 0.9994], ["Ga", 0.1657, 0.8374, 0.998], ["Ga", 0.9921, 0.9921, 0.0007], ["Ga", 0.1626, 0.328, 0.001], ["Ga", 0.3291, 0.6663, 0.0001], ["Ga", 0.3313, 0.166, 0.0092], ["Ga", 0.496, 0.5009, 0.0003], ["Ga", 0.663, 0.8331, 0.9986], ["Ga", 0.4986, 0.002, 0.9971], ["Ga", 0.6672, 0.331, 0.9999], ["Ga", 0.8303, 0.6641, 0.0007], ["Ga", 0.8321, 0.1648, 0.9983], ["N", 0.1633, 0.6697, 0.0133], ["N", 0.3334, 0.9992, 0.0144], ["N", 0.1612, 0.1606, 0.0151], ["N", 0.3282, 0.4971, 0.0148], ["N", 0.4956, 0.8347, 0.0135], ["N", 0.4997, 0.334, 0.0145], ["N", 0.6642, 0.6675, 0.0142], ["N", 0.8291, 0.9987, 0.0142], ["N", 0.6653, 0.164, 0.0136], ["N", 0.8311, 0.4981, 0.0147], ["N", 0.9982, 0.8302, 0.0148], ["N", 0.9967, 0.3313, 0.0142], ["Ga", 0.166, 0.667, 0.0574], ["Ga", 0.3337, 0.997, 0.0587], ["Ga", 0.1638, 0.1659, 0.0594], ["Ga", 0.3328, 0.5001, 0.0581], ["Ga", 0.4998, 0.8338, 0.0573], ["Ga", 0.5027, 0.3359, 0.059], ["Ga", 0.6671, 0.6678, 0.0578], ["Ga", 0.832, 0.9999, 0.0577], ["Ga", 0.6667, 0.1658, 0.0573], ["Ga", 0.8337, 0.5001, 0.0581], ["Ga", 0.0001, 0.8327, 0.058], ["Ga", 0.9986, 0.3329, 0.0578], ["N", 0.0, 0.5, 0.0724], ["N", 0.1667, 0.8333, 0.0724], ["N", 0.0, 0.0, 0.0724], ["N", 0.1667, 0.3333, 0.0724], ["N", 0.3333, 0.6667, 0.0724], ["N", 0.3333, 0.1667, 0.0724], ["N", 0.5, 0.5, 0.0724], ["N", 0.6667, 0.8333, 0.0724], ["N", 0.5, 0.0, 0.0724], ["N", 0.6667, 0.3333, 0.0724], ["N", 0.8333, 0.6667, 0.0724], ["N", 0.8333, 0.1667, 0.0724], ["Ga", 0.0, 0.5, 0.1161], ["Ga", 0.1667, 0.8333, 0.1161], ["Ga", 0.0, 0.0, 0.1161], ["Ga", 0.1667, 0.3333, 0.1161], ["Ga", 0.3333, 0.6667, 0.1161], ["Ga", 0.3333, 0.1667, 0.1161], ["Ga", 0.5, 0.5, 0.1161], ["Ga", 0.6667, 0.8333, 0.1161], ["Ga", 0.5, 0.0, 0.1161], ["Ga", 0.6667, 0.3333, 0.1161], ["Ga", 0.8333, 0.6667, 0.1161], ["Ga", 0.8333, 0.1667, 0.1161], ["N", 0.1667, 0.6667, 0.1305], ["N", 0.3333, 1.0, 0.1305], ["N", 0.1667, 0.1667, 0.1305], ["N", 0.3333, 0.5, 0.1305], ["N", 0.5, 0.8333, 0.1305], ["N", 0.5, 0.3333, 0.1305], ["N", 0.6667, 0.6667, 0.1305], ["N", 0.8333, 1.0, 0.1305], ["N", 0.6667, 0.1667, 0.1305], ["N", 0.8333, 0.5, 0.1305], ["N", 0.0, 0.8333, 0.1305], ["N", 1.0, 0.3333, 0.1305], ["Ga", 0.1667, 0.6667, 0.1742], ["Ga", 0.3333, 1.0, 0.1742], ["Ga", 0.1667, 0.1667, 0.1742], ["Ga", 0.3333, 0.5, 0.1742], ["Ga", 0.5, 0.8333, 0.1742], ["Ga", 0.5, 0.3333, 0.1742], ["Ga", 0.6667, 0.6667, 0.1742], ["Ga", 0.8333, 1.0, 0.1742], ["Ga", 0.6667, 0.1667, 0.1742], ["Ga", 0.8333, 0.5, 0.1742], ["Ga", 0.0, 0.8333, 0.1742], ["Ga", 1.0, 0.3333, 0.1742], ["N", 0.0, 0.5, 0.1885], ["N", 0.1667, 0.8333, 0.1885], ["N", 0.0, 0.0, 0.1885], ["N", 0.1667, 0.3333, 0.1885], ["N", 0.3333, 0.6667, 0.1885], ["N", 0.3333, 0.1667, 0.1885], ["N", 0.5, 0.5, 0.1885], ["N", 0.6667, 0.8333, 0.1885], ["N", 0.5, 0.0, 0.1885], ["N", 0.6667, 0.3333, 0.1885], ["N", 0.8333, 0.6667, 0.1885], ["N", 0.8333, 0.1667, 0.1885], ["Ga", 0.0, 0.5, 0.2323], ["Ga", 0.1667, 0.8333, 0.2323], ["Ga", 0.0, 0.0, 0.2323], ["Ga", 0.1667, 0.3333, 0.2323], ["Ga", 0.3333, 0.6667, 0.2323], ["Ga", 0.3333, 0.1667, 0.2323], ["Ga", 0.5, 0.5, 0.2323], ["Ga", 0.6667, 0.8333, 0.2323], ["Ga", 0.5, 0.0, 0.2323], ["Ga", 0.6667, 0.3333, 0.2323], ["Ga", 0.8333, 0.6667, 0.2323], ["Ga", 0.8333, 0.1667, 0.2323], ["N", 0.1667, 0.6667, 0.2466], ["N", 0.3333, 1.0, 0.2466], ["N", 0.1667, 0.1667, 0.2466], ["N", 0.3333, 0.5, 0.2466], ["N", 0.5, 0.8333, 0.2466], ["N", 0.5, 0.3333, 0.2466], ["N", 0.6667, 0.6667, 0.2466], ["N", 0.8333, 1.0, 0.2466], ["N", 0.6667, 0.1667, 0.2466], ["N", 0.8333, 0.5, 0.2466], ["N", 0.0, 0.8333, 0.2466], ["N", 1.0, 0.3333, 0.2466], ["H", 0.3333, 1.0, 0.2694], ["H", 0.1667, 0.1667, 0.2694], ["H", 0.3333, 0.5, 0.2694], ["H", 0.5, 0.8333, 0.2694], ["H", 0.6667, 0.6667, 0.2694], ["H", 0.6667, 0.1667, 0.2694], ["H", 0.8333, 0.5, 0.2694], ["H", 0.0, 0.8333, 0.2694], ["H", 1.0, 0.3333, 0.2694], ["Lu", 0.4828, 0.6596, 0.9333], ["Lu", 0.354, 0.08, 0.8165], ["O", 0.9884, 0.5016, 0.6683], ["O", 0.5199, 0.3327, 0.7262], ["Lu", 0.6792, 0.5805, 0.8168], ["O", 0.4928, 0.4876, 0.6692], ["O", 0.9959, 0.3104, 0.7279], ["O", 0.2347, 0.3672, 0.8463], ["Lu", 0.6603, 0.496, 0.9334], ["Lu", 0.8554, 0.3412, 0.6981], ["Lu", 0.3547, 0.8234, 0.8723], ["O", 0.7293, 0.4578, 0.8453], ["Lu", 0.1675, 0.0109, 0.7502], ["Ga", 0.151, 0.4523, 0.8681], ["Lu", 0.9081, 0.6453, 0.7664], ["O", 0.0402, 0.5508, 0.78], ["O", 0.8399, 0.5063, 0.7232], ["O", 0.8201, 0.7572, 0.8492], ["Lu", 0.8745, 0.1287, 0.7652], ["O", 0.2202, 0.8889, 0.7833], ["O", 0.8356, 0.0066, 0.7225], ["O", 0.9685, 0.7997, 0.9031], ["O", 0.5132, 0.0969, 0.7855], ["O", 0.6365, 0.8333, 0.9579], ["Lu", 0.4798, 0.1616, 0.6952], ["O", 0.6592, 0.6724, 0.721], ["O", 0.7036, 0.9382, 0.8401], ["O", 0.2178, 0.3906, 0.7813], ["O", 0.1669, 0.8308, 0.6673], ["O", 0.8296, 0.004, 0.8978], ["Lu", 0.8576, 0.4069, 0.814], ["O", 0.0168, 0.0475, 0.7751], ["Lu", 0.1525, 0.2127, 0.811], ["O", 0.8445, 0.1719, 0.67], ["O", 0.3464, 0.997, 0.8919], ["O", 0.7874, 0.7576, 0.7842], ["O", 0.3465, 0.1973, 0.6675], ["O", 0.5963, 0.6028, 0.9019], ["O", 0.18, 0.1086, 0.9129], ["Lu", 0.6153, 0.279, 0.8722], ["O", 0.6559, 0.9548, 0.7794], ["Lu", 0.3569, 0.5556, 0.8139], ["Lu", 0.1622, 0.7136, 0.8137], ["Lu", 0.683, 0.7969, 0.8757], ["O", 0.99, 0.9998, 0.6692], ["O", 0.315, 0.6431, 0.9594], ["O", 0.3471, 0.6839, 0.6657], ["Lu", 0.8945, 0.9258, 0.8168], ["O", 0.2955, 0.512, 0.8995], ["O", 0.1471, 0.2959, 0.9604], ["Lu", 0.0059, 0.1261, 0.9293], ["Lu", 0.6424, 0.2728, 0.7594], ["O", 0.814, 0.2707, 0.777], ["O", 0.9439, 0.6505, 0.8159], ["Lu", 0.3758, 0.3689, 0.755], ["O", 0.51, 0.5503, 0.7826], ["O", 0.6644, 0.1703, 0.7194], ["O", 0.424, 0.9227, 0.8305], ["Lu", 0.3251, 0.8286, 0.6927], ["Lu", 0.1628, 0.5099, 0.7493], ["Ga", 0.6148, 0.0174, 0.8165], ["Lu", 0.6116, 0.7503, 0.7615], ["O", 0.1206, 0.0229, 0.834], ["O", 0.7003, 0.1713, 0.8987], ["O", 0.5025, 0.0058, 0.6685], ["O", 0.8401, 0.6636, 0.9594], ["O", 0.9391, 0.1472, 0.8194], ["O", 0.1742, 0.3307, 0.6674], ["Lu", 0.1592, 0.4629, 0.9378], ["Lu", 0.6456, 0.9992, 0.9302], ["O", 0.4996, 0.505, 0.9597], ["O", 0.6973, 0.1909, 0.8364], ["O", 0.8333, 0.6695, 0.6702], ["O", 0.9803, 0.4125, 0.8518], ["O", 0.338, 0.4791, 0.7195], ["O", 0.5009, 0.8284, 0.7226], ["Lu", 0.6679, 0.5005, 0.6978], ["O", 0.5218, 0.5906, 0.8444], ["O", 0.3486, 0.6954, 0.78], ["O", 0.0138, 0.3154, 0.9033], ["O", 0.6747, 0.3371, 0.9592], ["Lu", 0.8483, 0.1654, 0.8643], ["O", 0.5175, 0.8238, 0.8996], ["Lu", 0.8318, 0.3354, 0.9311], ["O", 0.3068, 0.1855, 0.7819], ["Lu", 0.0278, 0.175, 0.6971], ["O", 0.1392, 0.7742, 0.8604], ["O", 0.964, 0.9645, 0.9602], ["O", 0.6686, 0.8323, 0.6696], ["Lu", 0.4106, 0.9009, 0.762], ["O", 0.1769, 0.6763, 0.722], ["Lu", 0.8492, 0.8414, 0.6986], ["Lu", 0.9093, 0.6338, 0.8683], ["O", 0.6686, 0.3355, 0.6703], ["O", 0.9993, 0.4842, 0.9583], ["Lu", 0.014, 0.6732, 0.6952], ["O", 0.3473, 0.9924, 0.7254], ["O", 0.4926, 0.3062, 0.9084], ["O", 0.7225, 0.4634, 0.7826], ["O", 0.4918, 0.0255, 0.956], ["Ga", 0.3207, 0.3336, 0.6883], ["Lu", 0.6699, 0.0029, 0.6956], ["Lu", 0.1397, 0.9607, 0.8784], ["O", 0.2585, 0.6269, 0.8454], ["Ga", 0.9902, 0.8231, 0.9436], ["O", 0.1714, 0.8871, 0.9579], ["Lu", 0.4813, 0.6547, 0.6933], ["Lu", 0.4173, 0.416, 0.8763], ["O", 0.8295, 0.1559, 0.9563], ["Lu", 0.3636, 0.1021, 0.931], ["O", 0.7975, 0.4682, 0.902], ["O", 0.2149, 0.1971, 0.7203], ["O", 0.9914, 0.8135, 0.7289], ["O", 0.4326, 0.2546, 0.8465]]}, "structure_after_r2scan": {"lattice_angstrom": [[9.567, 5.524, 0.0], [-9.567, 5.524, 0.0], [0.0, 0.0, 44.723]], "sites_fractional": [["Ga", 0.002, 0.5018, 0.6274], ["Ga", 0.1678, 0.8349, 0.6265], ["Ga", 0.002, 0.0015, 0.6281], ["Ga", 0.1686, 0.3347, 0.6263], ["Ga", 0.3345, 0.6683, 0.6254], ["Ga", 0.3342, 0.1703, 0.6265], ["Ga", 0.5008, 0.4981, 0.6264], ["Ga", 0.6688, 0.8351, 0.6276], ["Ga", 0.5022, 0.0017, 0.6265], ["Ga", 0.6695, 0.3351, 0.6283], ["Ga", 0.8355, 0.6679, 0.6276], ["Ga", 0.8377, 0.1686, 0.628], ["N", 0.1673, 0.6674, 0.6123], ["N", 0.3355, 0.0031, 0.6131], ["N", 0.1668, 0.1667, 0.6125], ["N", 0.3359, 0.5008, 0.6125], ["N", 0.5038, 0.8365, 0.6124], ["N", 0.5039, 0.3346, 0.6125], ["N", 0.6677, 0.6672, 0.6137], ["N", 0.8349, 0.0014, 0.6133], ["N", 0.6705, 0.1692, 0.6137], ["N", 0.834, 0.5014, 0.6132], ["N", 0.0004, 0.8345, 0.6132], ["N", 0.0019, 0.3349, 0.6131], ["Ga", 0.1663, 0.6665, 0.5691], ["Ga", 0.3337, 0.0005, 0.5694], ["Ga", 0.1663, 0.1662, 0.5692], ["Ga", 0.3336, 0.4999, 0.569], ["Ga", 0.501, 0.8341, 0.5691], ["Ga", 0.501, 0.3335, 0.5692], ["Ga", 0.667, 0.6669, 0.5696], ["Ga", 0.8336, 0.0004, 0.5697], ["Ga", 0.6676, 0.1674, 0.5697], ["Ga", 0.8332, 0.5001, 0.5696], ["Ga", 0.9998, 0.8336, 0.5695], ["Ga", 0.0, 0.3335, 0.5695], ["N", 0.0, 0.5, 0.555], ["N", 0.1667, 0.8333, 0.555], ["N", 0.0, 0.0, 0.555], ["N", 0.1667, 0.3333, 0.555], ["N", 0.3333, 0.6667, 0.555], ["N", 0.3333, 0.1667, 0.555], ["N", 0.5, 0.5, 0.555], ["N", 0.6667, 0.8333, 0.555], ["N", 0.5, 0.0, 0.555], ["N", 0.6667, 0.3333, 0.555], ["N", 0.8333, 0.6667, 0.555], ["N", 0.8333, 0.1667, 0.555], ["Ga", 0.0, 0.5, 0.5112], ["Ga", 0.1667, 0.8333, 0.5112], ["Ga", 0.0, 0.0, 0.5112], ["Ga", 0.1667, 0.3333, 0.5112], ["Ga", 0.3333, 0.6667, 0.5112], ["Ga", 0.3333, 0.1667, 0.5112], ["Ga", 0.5, 0.5, 0.5112], ["Ga", 0.6667, 0.8333, 0.5112], ["Ga", 0.5, 0.0, 0.5112], ["Ga", 0.6667, 0.3333, 0.5112], ["Ga", 0.8333, 0.6667, 0.5112], ["Ga", 0.8333, 0.1667, 0.5112], ["N", 0.1667, 0.6667, 0.4969], ["N", 0.3333, 1.0, 0.4969], ["N", 0.1667, 0.1667, 0.4969], ["N", 0.3333, 0.5, 0.4969], ["N", 0.5, 0.8333, 0.4969], ["N", 0.5, 0.3333, 0.4969], ["N", 0.6667, 0.6667, 0.4969], ["N", 0.8333, 1.0, 0.4969], ["N", 0.6667, 0.1667, 0.4969], ["N", 0.8333, 0.5, 0.4969], ["N", 0.0, 0.8333, 0.4969], ["N", 1.0, 0.3333, 0.4969], ["Ga", 0.1667, 0.6667, 0.4531], ["Ga", 0.3333, 1.0, 0.4531], ["Ga", 0.1667, 0.1667, 0.4531], ["Ga", 0.3333, 0.5, 0.4531], ["Ga", 0.5, 0.8333, 0.4531], ["Ga", 0.5, 0.3333, 0.4531], ["Ga", 0.6667, 0.6667, 0.4531], ["Ga", 0.8333, 1.0, 0.4531], ["Ga", 0.6667, 0.1667, 0.4531], ["Ga", 0.8333, 0.5, 0.4531], ["Ga", 0.0, 0.8333, 0.4531], ["Ga", 1.0, 0.3333, 0.4531], ["N", 0.0, 0.5, 0.4388], ["N", 0.1667, 0.8333, 0.4388], ["N", 0.0, 0.0, 0.4388], ["N", 0.1667, 0.3333, 0.4388], ["N", 0.3333, 0.6667, 0.4388], ["N", 0.3333, 0.1667, 0.4388], ["N", 0.5, 0.5, 0.4388], ["N", 0.6667, 0.8333, 0.4388], ["N", 0.5, 0.0, 0.4388], ["N", 0.6667, 0.3333, 0.4388], ["N", 0.8333, 0.6667, 0.4388], ["N", 0.8333, 0.1667, 0.4388], ["Ga", 0.0, 0.5, 0.3951], ["Ga", 0.1667, 0.8333, 0.3951], ["Ga", 0.0, 0.0, 0.3951], ["Ga", 0.1667, 0.3333, 0.3951], ["Ga", 0.3333, 0.6667, 0.3951], ["Ga", 0.3333, 0.1667, 0.3951], ["Ga", 0.5, 0.5, 0.3951], ["Ga", 0.6667, 0.8333, 0.3951], ["Ga", 0.5, 0.0, 0.3951], ["Ga", 0.6667, 0.3333, 0.3951], ["Ga", 0.8333, 0.6667, 0.3951], ["Ga", 0.8333, 0.1667, 0.3951], ["N", 0.1667, 0.6667, 0.3808], ["N", 0.3333, 1.0, 0.3808], ["N", 0.1667, 0.1667, 0.3808], ["N", 0.3333, 0.5, 0.3808], ["N", 0.5, 0.8333, 0.3808], ["N", 0.5, 0.3333, 0.3808], ["N", 0.6667, 0.6667, 0.3808], ["N", 0.8333, 1.0, 0.3808], ["N", 0.6667, 0.1667, 0.3808], ["N", 0.8333, 0.5, 0.3808], ["N", 0.0, 0.8333, 0.3808], ["N", 1.0, 0.3333, 0.3808], ["H", 0.3333, 1.0, 0.358], ["H", 0.1667, 0.1667, 0.358], ["H", 0.3333, 0.5, 0.358], ["H", 0.5, 0.8333, 0.358], ["H", 0.6667, 0.6667, 0.358], ["H", 0.6667, 0.1667, 0.358], ["H", 0.8333, 0.5, 0.358], ["H", 0.0, 0.8333, 0.358], ["H", 1.0, 0.3333, 0.358], ["Ga", 0.9984, 0.4999, 0.9994], ["Ga", 0.1671, 0.8371, 0.9981], ["Ga", 0.9929, 0.9917, 0.0007], ["Ga", 0.1638, 0.3283, 0.001], ["Ga", 0.3304, 0.6659, 0.0003], ["Ga", 0.3317, 0.1657, 0.0091], ["Ga", 0.4975, 0.5014, 0.0002], ["Ga", 0.6642, 0.8331, 0.9986], ["Ga", 0.5, 0.0018, 0.9971], ["Ga", 0.6685, 0.3309, 0.9997], ["Ga", 0.8315, 0.6641, 0.0007], ["Ga", 0.8337, 0.1647, 0.9983], ["N", 0.1645, 0.6695, 0.0135], ["N", 0.3347, 0.9994, 0.0145], ["N", 0.1616, 0.1605, 0.0152], ["N", 0.3296, 0.4969, 0.0149], ["N", 0.497, 0.8347, 0.0136], ["N", 0.5007, 0.3338, 0.0144], ["N", 0.6657, 0.6677, 0.0144], ["N", 0.8304, 0.9987, 0.0143], ["N", 0.6667, 0.1641, 0.0137], ["N", 0.8322, 0.498, 0.0148], ["N", 0.9995, 0.8302, 0.0149], ["N", 0.998, 0.3317, 0.0143], ["Ga", 0.166, 0.6669, 0.0573], ["Ga", 0.3338, 0.997, 0.0586], ["Ga", 0.1637, 0.1659, 0.0592], ["Ga", 0.3329, 0.5, 0.058], ["Ga", 0.5, 0.8339, 0.0572], ["Ga", 0.5028, 0.336, 0.0587], ["Ga", 0.6673, 0.668, 0.0577], ["Ga", 0.832, 0.9999, 0.0576], ["Ga", 0.6669, 0.1658, 0.0572], ["Ga", 0.8339, 0.5001, 0.0579], ["Ga", 0.0001, 0.8326, 0.058], ["Ga", 0.9987, 0.333, 0.0576], ["N", 0.0, 0.5, 0.0724], ["N", 0.1667, 0.8333, 0.0724], ["N", 0.0, 0.0, 0.0724], ["N", 0.1667, 0.3333, 0.0724], ["N", 0.3333, 0.6667, 0.0724], ["N", 0.3333, 0.1667, 0.0724], ["N", 0.5, 0.5, 0.0724], ["N", 0.6667, 0.8333, 0.0724], ["N", 0.5, 0.0, 0.0724], ["N", 0.6667, 0.3333, 0.0724], ["N", 0.8333, 0.6667, 0.0724], ["N", 0.8333, 0.1667, 0.0724], ["Ga", 0.0, 0.5, 0.1161], ["Ga", 0.1667, 0.8333, 0.1161], ["Ga", 0.0, 0.0, 0.1161], ["Ga", 0.1667, 0.3333, 0.1161], ["Ga", 0.3333, 0.6667, 0.1161], ["Ga", 0.3333, 0.1667, 0.1161], ["Ga", 0.5, 0.5, 0.1161], ["Ga", 0.6667, 0.8333, 0.1161], ["Ga", 0.5, 0.0, 0.1161], ["Ga", 0.6667, 0.3333, 0.1161], ["Ga", 0.8333, 0.6667, 0.1161], ["Ga", 0.8333, 0.1667, 0.1161], ["N", 0.1667, 0.6667, 0.1305], ["N", 0.3333, 1.0, 0.1305], ["N", 0.1667, 0.1667, 0.1305], ["N", 0.3333, 0.5, 0.1305], ["N", 0.5, 0.8333, 0.1305], ["N", 0.5, 0.3333, 0.1305], ["N", 0.6667, 0.6667, 0.1305], ["N", 0.8333, 1.0, 0.1305], ["N", 0.6667, 0.1667, 0.1305], ["N", 0.8333, 0.5, 0.1305], ["N", 0.0, 0.8333, 0.1305], ["N", 1.0, 0.3333, 0.1305], ["Ga", 0.1667, 0.6667, 0.1742], ["Ga", 0.3333, 1.0, 0.1742], ["Ga", 0.1667, 0.1667, 0.1742], ["Ga", 0.3333, 0.5, 0.1742], ["Ga", 0.5, 0.8333, 0.1742], ["Ga", 0.5, 0.3333, 0.1742], ["Ga", 0.6667, 0.6667, 0.1742], ["Ga", 0.8333, 1.0, 0.1742], ["Ga", 0.6667, 0.1667, 0.1742], ["Ga", 0.8333, 0.5, 0.1742], ["Ga", 0.0, 0.8333, 0.1742], ["Ga", 1.0, 0.3333, 0.1742], ["N", 0.0, 0.5, 0.1885], ["N", 0.1667, 0.8333, 0.1885], ["N", 0.0, 0.0, 0.1885], ["N", 0.1667, 0.3333, 0.1885], ["N", 0.3333, 0.6667, 0.1885], ["N", 0.3333, 0.1667, 0.1885], ["N", 0.5, 0.5, 0.1885], ["N", 0.6667, 0.8333, 0.1885], ["N", 0.5, 0.0, 0.1885], ["N", 0.6667, 0.3333, 0.1885], ["N", 0.8333, 0.6667, 0.1885], ["N", 0.8333, 0.1667, 0.1885], ["Ga", 0.0, 0.5, 0.2323], ["Ga", 0.1667, 0.8333, 0.2323], ["Ga", 0.0, 0.0, 0.2323], ["Ga", 0.1667, 0.3333, 0.2323], ["Ga", 0.3333, 0.6667, 0.2323], ["Ga", 0.3333, 0.1667, 0.2323], ["Ga", 0.5, 0.5, 0.2323], ["Ga", 0.6667, 0.8333, 0.2323], ["Ga", 0.5, 0.0, 0.2323], ["Ga", 0.6667, 0.3333, 0.2323], ["Ga", 0.8333, 0.6667, 0.2323], ["Ga", 0.8333, 0.1667, 0.2323], ["N", 0.1667, 0.6667, 0.2466], ["N", 0.3333, 1.0, 0.2466], ["N", 0.1667, 0.1667, 0.2466], ["N", 0.3333, 0.5, 0.2466], ["N", 0.5, 0.8333, 0.2466], ["N", 0.5, 0.3333, 0.2466], ["N", 0.6667, 0.6667, 0.2466], ["N", 0.8333, 1.0, 0.2466], ["N", 0.6667, 0.1667, 0.2466], ["N", 0.8333, 0.5, 0.2466], ["N", 0.0, 0.8333, 0.2466], ["N", 1.0, 0.3333, 0.2466], ["H", 0.3333, 1.0, 0.2694], ["H", 0.1667, 0.1667, 0.2694], ["H", 0.3333, 0.5, 0.2694], ["H", 0.5, 0.8333, 0.2694], ["H", 0.6667, 0.6667, 0.2694], ["H", 0.6667, 0.1667, 0.2694], ["H", 0.8333, 0.5, 0.2694], ["H", 0.0, 0.8333, 0.2694], ["H", 1.0, 0.3333, 0.2694], ["Lu", 0.4853, 0.661, 0.9332], ["Lu", 0.3573, 0.0811, 0.8171], ["O", 0.9879, 0.4992, 0.6681], ["O", 0.5228, 0.3324, 0.7262], ["Lu", 0.6854, 0.5835, 0.8169], ["O", 0.4952, 0.4876, 0.669], ["O", 0.9968, 0.3083, 0.7285], ["O", 0.2385, 0.3699, 0.8466], ["Lu", 0.6639, 0.4977, 0.9331], ["Lu", 0.8575, 0.3403, 0.6985], ["Lu", 0.3592, 0.8226, 0.8723], ["O", 0.7329, 0.4587, 0.8452], ["Lu", 0.1712, 0.0108, 0.7504], ["Ga", 0.1542, 0.4556, 0.8681], ["Lu", 0.911, 0.6447, 0.7663], ["O", 0.0387, 0.5468, 0.7799], ["O", 0.8425, 0.5057, 0.7229], ["O", 0.8276, 0.7602, 0.8494], ["Lu", 0.8792, 0.13, 0.7657], ["O", 0.2228, 0.8909, 0.7834], ["O", 0.8373, 0.004, 0.7228], ["O", 0.971, 0.799, 0.9034], ["O", 0.5167, 0.0961, 0.7861], ["O", 0.6387, 0.8343, 0.9581], ["Lu", 0.4792, 0.1603, 0.6957], ["O", 0.6642, 0.673, 0.7203], ["O", 0.7091, 0.9394, 0.8399], ["O", 0.2242, 0.3929, 0.7815], ["O", 0.1695, 0.8285, 0.6673], ["O", 0.8346, 0.0055, 0.898], ["Lu", 0.8614, 0.4073, 0.814], ["O", 0.0229, 0.0496, 0.7754], ["Lu", 0.1583, 0.2154, 0.8113], ["O", 0.8459, 0.1706, 0.6701], ["O", 0.3517, 0.9986, 0.8913], ["O", 0.7976, 0.7609, 0.7842], ["O", 0.3479, 0.1972, 0.6674], ["O", 0.5992, 0.6041, 0.9019], ["O", 0.1832, 0.1062, 0.9135], ["Lu", 0.6189, 0.2802, 0.872], ["O", 0.658, 0.9542, 0.7794], ["Lu", 0.3614, 0.5587, 0.8137], ["Lu", 0.1656, 0.7146, 0.8133], ["Lu", 0.689, 0.7991, 0.8756], ["O", 0.9922, 0.0013, 0.669], ["O", 0.3174, 0.6421, 0.9598], ["O", 0.3498, 0.6828, 0.6658], ["Lu", 0.9024, 0.9281, 0.817], ["O", 0.2986, 0.5174, 0.8995], ["O", 0.1504, 0.2974, 0.9605], ["Lu", 0.0097, 0.1263, 0.9291], ["Lu", 0.6441, 0.2711, 0.7597], ["O", 0.8142, 0.2677, 0.7777], ["O", 0.9463, 0.6502, 0.8159], ["Lu", 0.3822, 0.3717, 0.7553], ["O", 0.5159, 0.5589, 0.7819], ["O", 0.6661, 0.1703, 0.7194], ["O", 0.4275, 0.9229, 0.8306], ["Lu", 0.3275, 0.8275, 0.6933], ["Lu", 0.1649, 0.5105, 0.7501], ["Ga", 0.6183, 0.0179, 0.8167], ["Lu", 0.6273, 0.7563, 0.761], ["O", 0.1274, 0.0244, 0.834], ["O", 0.7028, 0.1713, 0.8988], ["O", 0.5041, 0.0053, 0.6686], ["O", 0.8421, 0.6636, 0.9596], ["O", 0.9448, 0.1492, 0.8195], ["O", 0.1746, 0.3285, 0.6674], ["Lu", 0.1609, 0.4639, 0.9378], ["Lu", 0.6488, 0.0001, 0.9301], ["O", 0.5043, 0.5071, 0.9599], ["O", 0.7008, 0.1908, 0.8368], ["O", 0.8355, 0.6694, 0.6698], ["O", 0.9824, 0.4128, 0.8523], ["O", 0.3404, 0.4759, 0.7191], ["O", 0.5029, 0.8265, 0.7228], ["Lu", 0.6703, 0.4993, 0.6979], ["O", 0.5272, 0.5936, 0.8441], ["O", 0.337, 0.6932, 0.781], ["O", 0.0158, 0.3138, 0.9036], ["O", 0.6765, 0.337, 0.9591], ["Lu", 0.8531, 0.1669, 0.8644], ["O", 0.5231, 0.826, 0.8996], ["Lu", 0.8342, 0.3352, 0.9308], ["O", 0.3131, 0.1876, 0.782], ["Lu", 0.031, 0.1749, 0.6977], ["O", 0.1431, 0.7734, 0.8609], ["O", 0.9675, 0.9653, 0.9602], ["O", 0.6704, 0.8326, 0.6695], ["Lu", 0.4138, 0.8998, 0.7627], ["O", 0.1772, 0.6727, 0.7216], ["Lu", 0.8534, 0.8418, 0.6984], ["Lu", 0.9143, 0.6335, 0.8683], ["O", 0.6694, 0.3339, 0.6702], ["O", 0.001, 0.4847, 0.9585], ["Lu", 0.0156, 0.6718, 0.6954], ["O", 0.3505, 0.9911, 0.7257], ["O", 0.4956, 0.3082, 0.9082], ["O", 0.7237, 0.4636, 0.7823], ["O", 0.494, 0.0251, 0.9562], ["Ga", 0.3226, 0.3336, 0.6884], ["Lu", 0.6715, 0.0022, 0.6962], ["Lu", 0.1425, 0.959, 0.8784], ["O", 0.2614, 0.6281, 0.8453], ["Ga", 0.9926, 0.8228, 0.9437], ["O", 0.1729, 0.8849, 0.9581], ["Lu", 0.4839, 0.6545, 0.6936], ["Lu", 0.4224, 0.42, 0.8761], ["O", 0.8323, 0.1557, 0.9565], ["Lu", 0.3694, 0.1043, 0.9301], ["O", 0.8001, 0.4681, 0.902], ["O", 0.2178, 0.1957, 0.7203], ["O", 0.9943, 0.814, 0.7286], ["O", 0.4351, 0.2564, 0.8467]]}, "definitions": "The barrier for holes is the channel's valence edge less the insulator's, and that for electrons is the insulator's conduction edge less the channel's. By our own rule, the glass's valence edge passes over one filled level for every 20 anions, which in oxides usually puts it 0.2 to 0.7 eV under the highest, and with nitrogen can put it further. Its conduction edge passes over up to as many empty levels that are spread over fewer than ten atoms.", "run_times": ["r²SCAN and HSE06 on the channel's crystal (4 atoms): 11 s on 16 vCPUs (Intel Xeon).", "melt, quench and vibrations of the glass with PET-MAD, 6 runs (100 atoms): 2,247 to 3,230 s each on 4 vCPUs (AMD EPYC).", "r²SCAN relaxation of the glass in the DFT code, 6 runs (100 atoms): 243 to 832 s each on 16 vCPUs (AMD EPYC, Intel Xeon).", "levels of the glass in the DFT code, once with HSE06 and twice with dielectric-dependent PBE0, 6 runs (100 atoms): 797 to 1,416 s each on 16 vCPUs (Intel Xeon).", "melt and quench of the insulator on the channel with PET-MAD, 10 runs (282 atoms): 1,160 to 3,391 s each on 16 vCPUs (AMD EPYC).", "r²SCAN relaxation of the stack in the DFT code, 10 runs (372 atoms): 436 to 831 s each on 16 vCPUs (Intel Xeon)."]}